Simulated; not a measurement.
{"formula": "Ir5B4", "space_group": "P6_3/mmc", "property": "electric field gradients and quadrupole couplings", "method": {"name": "r²SCAN", "program": "dft", "known_error": "These runs use's own PAW data, which differ from the ground state's."}, "notes": ["The gradients are for atoms at rest. Vzz is the tensor's principal value of largest size. A coupling is the size of eQVzz/h, for the isotope's tabulated quadrupole moment Q (Stone, IAEA, INDC(NDS)-0833, 2021). A site's number counts its element's sites in the structure's order.", "Spin–orbit coupling is left out, which can move the gradients at and beside Ir. In our tests it moved some heavy elements' by next to nothing, and Bi's in Bi₂Se₃ by over half."], "structure": {"cell": {"a": 3.499, "c": 18.861}, "sites": [["Ir", "2c", "1/3", "2/3", 0.25], ["Ir", "4e", 0, 0, 0.1492], ["Ir", "4f", "1/3", "2/3", 0.0478], ["B", "4f", "1/3", "2/3", 0.5787], ["B", "4f", "1/3", "2/3", 0.6945]], "relaxed_in": "r²SCAN", "starting_structure": "a guess, made by putting other elements into another crystal's structure, and relaxing or resizing it with learned potentials"}, "values": {"sites": {"Ir1": {"Vzz_1e21_V_per_m2": -17.6, "asymmetry": 0.0, "Vzz_axis": "along c", "isotope": "191Ir", "quadrupole_coupling_size_MHz": 348, "highest_NQR_line_MHz": 174}, "Ir2": {"Vzz_1e21_V_per_m2": -10.7, "asymmetry": 0.0, "Vzz_axis": "along c", "isotope": "191Ir", "quadrupole_coupling_size_MHz": 211, "highest_NQR_line_MHz": 105}, "Ir3": {"Vzz_1e21_V_per_m2": -14.7, "asymmetry": 0.0, "Vzz_axis": "along c", "isotope": "191Ir", "quadrupole_coupling_size_MHz": 290, "highest_NQR_line_MHz": 145}, "B1": {"Vzz_1e21_V_per_m2": 1.04, "asymmetry": 0.0, "isotope": "11B", "quadrupole_coupling_size_MHz": 1.02, "highest_NQR_line_MHz": 0.509}, "B2": {"Vzz_1e21_V_per_m2": 1.13, "asymmetry": 0.0, "isotope": "11B", "quadrupole_coupling_size_MHz": 1.11, "highest_NQR_line_MHz": 0.555}}}, "ground_state": {"method": "r²SCAN", "program": "dft", "energy_above_hull_meV_per_atom": 46, "magnetic_order": "none"}, "notes_on_the_results": {"notes": ["By Löwdin's projections in the DFT code, Ir1's d orbitals hold 7.82 electrons, and dxy + dx²−y² − (dxz + dyz)/2 − dz² is −0.13, with z along the axis of Vzz; Ir2's d orbitals hold 7.85 electrons, and dxy + dx²−y² − (dxz + dyz)/2 − dz² is −0.06, with z along the axis of Vzz; Ir3's d orbitals hold 7.86 electrons, and dxy + dx²−y² − (dxz + dyz)/2 − dz² is −0.13, with z along the axis of Vzz. These counts move charge from anions to cations, so they compare only between sites with like neighbours, and to about 0.03 electron. A positive imbalance makes Vzz more positive, but uneven p orbitals, which aren't counted, often outweigh it.", "The gradient at Ir1, Ir2 and Ir3 is less sure than the known error says.", "At B1 and B2, a coarser mesh of k-points may change the gradient by up to a quarter, or by 0.04 × 10²¹ V/m² where it is small."]}, "run_times": {"this_property": ["r²SCAN single point with electric field gradients (18 atoms, 1,296 k-points): 99 s on 4 vCPUs (Intel Xeon).", "r²SCAN single point with electric field gradients on a coarser k-mesh as a check (18 atoms, 588 k-points): 41 s on 4 vCPUs (Intel Xeon).", "r²SCAN single point (18 atoms, 588 k-points): 30 s on 4 vCPUs (AMD EPYC).", "Together these used 11 vCPU-minutes."]}}